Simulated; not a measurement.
{"formula": "YPtP", "space_group": "P6_3/mmc", "property": "electric field gradients and quadrupole couplings", "method": {"name": "r²SCAN", "program": "dft", "known_error": "In our tests on 74 crystals, 83 quadrupole couplings of various elements lay typically 10% from the measured ones, and within 25% four times in five, though small ones can be far off."}, "notes": ["The gradients are for atoms at rest. Vzz is the tensor's principal value of largest size. A site's number counts its element's sites in the structure's order.", "Spin–orbit coupling is left out, which can move the gradients at and beside Pt. In our tests it moved some heavy elements' by next to nothing, and Bi's in Bi₂Se₃ by over half."], "caution": "Some of these results are doubtful; see the notes after them.", "structure": {"cell": {"a": 4.111, "c": 15.559}, "sites": [["Y", "2a", 0, 0, 0], ["Y", "2b", 0, 0, 0.25], ["Pt", "4f", "1/3", "2/3", 0.1294], ["P", "4f", "1/3", "2/3", 0.6208]], "relaxed_in": "r²SCAN", "starting_structure": "a calculated one from the Alexandria database"}, "values": {"sites": {"Y1": {"Vzz_1e21_V_per_m2": 0.2, "asymmetry": 0.0}, "Y2": {"Vzz_1e21_V_per_m2": 0.58, "asymmetry": 0.0}, "Pt": {"Vzz_1e21_V_per_m2": null}, "P": {"Vzz_1e21_V_per_m2": -3.68, "asymmetry": 0.0, "Vzz_axis": "along c"}}}, "ground_state": {"method": "r²SCAN", "program": "dft", "energy_above_hull_meV_per_atom": 0, "magnetic_order": "none"}, "notes_on_the_results": {"notes": ["In 10²¹ V/m², Vzz comes out as +34.8 (asymmetry 0.00) at Pt. That isn't given as a value, since it's what is left of large parts that cancel, on which our codes have disagreed.", "By Löwdin's projections, P's p orbital along the axis of Vzz holds 1.42 electrons, and the two across it 1.26 each on average. These counts move charge from anions to cations, so they compare only between sites with like neighbours, and to about 0.03 electron. In our tests an imbalance of under 0.2 electron followed the gradient poorly.", "At Y1 and Y2, a coarser mesh of k-points may change the gradient by up to a quarter, or by 0.04 × 10²¹ V/m² where it is small."]}, "run_times": {"this_property": ["r²SCAN single point with electric field gradients (12 atoms, 1,024 k-points): 9 s on 16 vCPUs (AMD EPYC).", "r²SCAN single point with electric field gradients (12 atoms, 576 k-points): 15 s on 4 vCPUs (AMD EPYC).", "r²SCAN single point (12 atoms, 576 k-points): 26 s on 4 vCPUs (AMD EPYC).", "Together these used 5.1 vCPU-minutes."]}}